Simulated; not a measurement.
{"subject": "Diffusion of one Ir adatom on bare CoSi₂(111), ending in a Si–Co–Si trilayer", "series": ["Adatoms on bare CoSi₂(111), ending in a Si–Co–Si trilayer, in which the adatom changes", "Ir adatoms on bare faces of compounds and semiconductors, in which the substrate changes"], "substrate": "The cell has Co₂₇Si₅₄ and one adatom, in 11.26 × 11.26 Å at 120°, and is 23.1 Å high. The slab was cut from the bulk crystal, with 3 Si–Co–Si trilayers. The lowest is held at the bulk's places. Its lattice constants are r²SCAN+rVV10's. The clean slab was relaxed in each semilocal method, also from one random shake, which found nothing lower by over 0.02 eV.", "method": {"r²SCAN+rVV10": "Plane-wave PAW in the DFT code, with a cutoff of 570 eV (the middle of a smooth one), 3 × 3 k-points centred on Γ, Gaussian smearing of 0.15 eV extrapolated to zero, and a dipole correction. Spin is collinear, with a free moment. Each site and saddle is converged to 0.03 eV/Å on DFT's own forces, and each saddle's DFT curvature along its path is negative or nearly zero, unless a doubt says otherwise. Forces had an SCF tolerance of 1e-6 eV an atom, which is looser than the default. Each energy had the default, and the program's search for lower electronic states.", "rev-vdW-DF2": "Converged in the same way in the same cell, with a cutoff of 420 eV. Its points began at r²SCAN+rVV10's, and it had no search of its own for other sites or paths.", "RPBE": "Converged in the same way in the same cell, with a cutoff of 420 eV. Its points began at r²SCAN+rVV10's, and it had no search of its own for other sites or paths.", "search": "The learned potential PET-OMat-S v1.0.0, corrected to this case's 15 r²SCAN+rVV10 points, proposed the structures. From 7 unlike places it found 2 sites and traced 2 paths between sites. Exchange with the surface's atoms isn't covered. Every energy here is DFT's, but which sites a saddle joins, and the stability of each point in other directions, rest on that corrected potential.", "left_out": "The energies have no zero-point or thermal part, and no spin–orbit coupling. The cell is neutral, and the surface has no defects but those named."}, "known_errors": ["Against 87 measured barriers on flat faces, mostly of metals, r²SCAN+rVV10's median error is 26% (0.08 eV), more often too high than too low, which misses our mark of 20%. Between cases that share an adatom or a substrate and differ by over 0.1 eV, it has the right order in 169 of 186 pairs, with a mean error of 47% of the mean difference. The measurements have errors too, and those of different laboratories sometimes differ severalfold. Only 9 of them aren't on metals (Ge(001), Si(001), TiO2(110), graphene), and there the median error is 31% (0.09 eV), or 26% in PBEsol.", "Against 26 measured adsorption energies of metal atoms, nearly all on metals, r²SCAN+rVV10's median error is 26% (0.53 eV; always guessing the measured median gives 15%), and it binds too strongly in 21. That misses our mark of 10%.", "A harder search from other starts, begun on another potential, was made for 19 random cases of this sort (4 slower ones, on the less symmetric faces above all, had not ended, and may do worse). It changed 1 of 18 barriers by over 0.03 eV (+0.12 eV), and 3 more had a value in only one of the searches. Rearranged structures are only met by chance, and it met one over 0.1 eV below the usual search's lowest in 4 of those cases. In one its lowest site was 0.1 eV (3%) lower.", "Thicker or wider slabs of this sort weren't tried with an adatom."], "meanings": "An adsorption energy is from the clean slab and the free atom, and is negative where the atom binds. A barrier for hopping is the highest saddle on the lowest route that was found from the adatom's lowest site to a copy of it, less that site's energy. A structure counts as rearranged, and not as a site, if an atom of the slab has left its place, or if the adatom lies over 2 Å below where it would touch the slab from above (by covalent radii).", "energies_eV": {"barrier for hopping, in the easiest direction": {"r²SCAN+rVV10": 2.39, "rev-vdW-DF2": 2.182, "RPBE": 2.088}, "adsorption energy": {"r²SCAN+rVV10": -7.972, "rev-vdW-DF2": -7.922, "RPBE": -6.939}}, "agreement_between_methods": ["The barrier for hopping spans 0.302 eV among these 3 methods, or 14% of their mean size.", "The adsorption energy spans 1.033 eV among these 3 methods, or 14% of their mean size.", "They agree on the sign of each energy that more than one of them gives."], "rates_per_second": {"about": "At 25, 100, 250 and 400 °C, for crossing one copy of that saddle from the site that its barrier counts from, by transition-state theory with no tunnelling or recrossing. Every method takes r²SCAN+rVV10's prefactors, which treat the adatom alone, on a held slab, as a quantum harmonic oscillator. The prefactors haven't been checked against measurements, and an error of 0.1 eV in a barrier changes a rate 49-fold at 25 °C and 5.6-fold at 400 °C.", "hopping, in the easiest direction": {"prefactor": "5.4e12, 5.3e12, 5.3e12, 5.3e12 (from vibrations of 4.3, 4.3 and 4.3 THz at the site, and 3.3 and 4.6 THz across the saddle)", "r²SCAN+rVV10": "2.1e-28, 2.8e-20, 5.0e-11, 6.7e-6", "rev-vdW-DF2": "7.0e-25, 1.8e-17, 5.0e-9, 2.4e-4", "RPBE": "2.7e-23, 3.4e-16, 4.1e-8, 1.2e-3", "fastest_over_slowest": "1.3e5, 1.2e4, 8.1e2, 1.8e2"}}, "routes_in_r²SCAN+rVV10": {"barrier for hopping, in the easiest direction": "Routes of this height span the whole plane. On the corrected potential one of them has 2 moves, of 2.3 and 2.3 Å, and advances by (3.8, 0.0) Å."}, "sites_and_saddles_in_r²SCAN+rVV10": {"lowest site": {"nearest_neighbours_A": "1 Si at 2.29, 3 Si at 2.35, 1 Co at 2.54, 2 Co at 2.55", "height_over_the_clean_slab's_outermost_atom_A": 0.68, "most_displaced_atom_of_the_slab": "Si, by 0.29 Å", "adatom's_Bader_charge_e": -1.62, "adatom's_Hirshfeld_moment_muB": 0.0, "change_in_the_work_function_eV": -0.09, "atoms_around_the_adatom_A": "Ir 0.00 0.00 0.00; Si 0.00 0.00 -2.29; Si 0.00 -2.31 -0.43; Si 2.00 1.16 -0.43; Si -2.00 1.16 -0.43; Co 1.90 -1.09 -1.30; Co -1.90 -1.09 -1.30; Co 0.00 2.19 -1.30"}, "saddle of the hop": {"energy_over_the_lowest_site_eV": 2.39, "nearest_neighbours_A": "1 Co at 2.32, 2 Si at 2.32", "height_over_the_clean_slab's_outermost_atom_A": 1.39, "most_displaced_atom_of_the_slab": "Si, by 0.10 Å", "adatom's_Bader_charge_e": -1.01, "adatom's_Hirshfeld_moment_muB": 0.65, "cell's_moment_muB": 1.26, "change_in_the_work_function_eV": -0.33, "adatom's_rough_share_of_the_motion_along_the_path": 0.87, "atoms_around_the_adatom_A": "Ir 0.00 0.00 0.00; Co 0.87 -0.50 -2.09; Si 0.78 1.75 -1.31; Si -1.13 -1.55 -1.31; Si -1.07 0.62 -2.91; Si 2.74 -1.58 -1.37; Co -1.09 2.76 -2.09; Co -2.94 -0.44 -2.09; Si -3.01 1.74 -1.44; Si 2.69 0.61 -2.90; Si 0.82 -2.64 -2.90"}, "other site 1": {"energy_over_the_lowest_site_eV": 1.851, "nearest_neighbours_A": "3 Si at 2.39, 1 Co at 2.42", "height_over_the_clean_slab's_outermost_atom_A": 1.34, "most_displaced_atom_of_the_slab": "Co, by 0.41 Å", "adatom's_Bader_charge_e": -1.16, "adatom's_Hirshfeld_moment_muB": 0.0, "change_in_the_work_function_eV": -0.45, "atoms_around_the_adatom_A": "Ir 0.00 0.00 0.00; Si -1.77 -1.02 -1.23; Si 1.77 -1.02 -1.23; Si 0.00 2.04 -1.23; Co 0.00 0.00 -2.42; Si -1.92 1.11 -2.86; Si 0.00 -2.21 -2.86; Si 1.92 1.11 -2.86"}}, "clean_surface": {"work_function_eV": {"r²SCAN+rVV10": 5.36, "rev-vdW-DF2": 5.28, "RPBE": 5.04}}, "free_atom": {"moment_muB": {"r²SCAN+rVV10": 3.0, "rev-vdW-DF2": 3.0, "RPBE": 3.0}}, "run_times": ["r²SCAN+rVV10 relaxation of a clean slab (81 atoms): 831 s on 16 vCPUs (AMD EPYC).", "search for sites and paths on the learned potential PET-OMat-S v1.0.0 (82 atoms): 73 s on 8 vCPUs (Intel Xeon).", "r²SCAN+rVV10 single points that steer the search in the DFT code, 3 runs (82 atoms): 270 to 475 s each on 16 vCPUs (AMD EPYC, Intel Xeon, Intel Xeon 6975P-C).", "search for sites and paths on the learned potential PET-OMat-S v1.0.0, corrected to the DFT points so far, 2 runs (82 atoms): 114 to 120 s each on 8 vCPUs (AMD EPYC).", "r²SCAN+rVV10 points that settle a minimum, and its search for lower states, in the DFT code, 2 runs (82 atoms): 1,106 to 1,545 s each on 16 vCPUs (AMD EPYC 9755).", "r²SCAN+rVV10 points that settle a saddle, and its search for lower states, in the DFT code (82 atoms): 803 s on 16 vCPUs (Intel Xeon).", "r²SCAN+rVV10 single point of a clean slab, with the search for lower states, in the DFT code (81 atoms): 855 s on 16 vCPUs (Intel Xeon).", "r²SCAN+rVV10 states of a free atom in the DFT code (1 atoms): 242 s on 8 vCPUs (AMD EPYC).", "r²SCAN+rVV10 single points for the adatom's vibrations in the DFT code, 2 runs (82 atoms): 225 to 483 s each on 16 vCPUs (AMD EPYC).", "rev-vdW-DF2 relaxation of a clean slab, 2 runs (81 atoms): 42 to 301 s each on 16 vCPUs (AMD EPYC).", "rev-vdW-DF2 single point of a clean slab, with the search for lower states, in the DFT code (81 atoms): 312 s on 16 vCPUs (AMD EPYC).", "rev-vdW-DF2 states of a free atom in the DFT code (1 atoms): 164 s on 8 vCPUs (AMD EPYC).", "rev-vdW-DF2 points that settle a minimum, and its search for lower states, in the DFT code (82 atoms): 197 s on 16 vCPUs (AMD EPYC).", "rev-vdW-DF2 points that settle a saddle, and its search for lower states, in the DFT code (82 atoms): 1,068 s on 16 vCPUs (Intel Xeon).", "RPBE relaxation of a clean slab, 2 runs (81 atoms): 31 to 265 s each on 16 vCPUs (AMD EPYC, Intel Xeon).", "RPBE single point of a clean slab, with the search for lower states, in the DFT code (81 atoms): 216 s on 16 vCPUs (AMD EPYC).", "RPBE states of a free atom in the DFT code (1 atoms): 49 s on 8 vCPUs (AMD EPYC).", "RPBE points that settle a minimum, and its search for lower states, in the DFT code (82 atoms): 393 s on 16 vCPUs (AMD EPYC).", "RPBE points that settle a saddle, and its search for lower states, in the DFT code (82 atoms): 351 s on 16 vCPUs (AMD EPYC)."]}